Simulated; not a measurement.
{"formula": "KSrPuF6", "space_group": "P-31c", "property": "magnetic ground state among collinear orders", "method": {"name": "r²SCAN", "program": "dft", "known_error": "On compounds of Ce, Yb and the actinides in our tests, it told rightly whether a magnet has a net moment or is an antiferromagnet in 29 of 41, and gave moments to 30 of 43 that have no magnetic order."}, "notes": ["The moments are spins alone, and a site's is that within a sphere whose radius is about 0.4 of its atom's shortest bond.", "The values with spin–orbit coupling rest on a further run, with no atom moved and the spins started along c. All the others leave it out. A small change in an actinide's spin doesn't show that the coupling matters little.", "A partly filled 5f shell has several states in r²SCAN, and a calculation can end in one that is up to 0.1 eV per atom above the lowest, with another gap and another ranking of the magnetic orders.", "The moments on plutonium are the spins alone, without the orbital moment, which opposes the spin and is usually as large or larger. The real moments on plutonium, and their order, may be quite different, or they may vanish. With five 5f electrons plutonium's real moment is about 1 μB at most, and with six it is zero, so a larger spin here doesn't mean a larger real moment.", "r²SCAN puts the filled 5f levels of plutonium too high and the empty ones too low, so the real gap may be much wider than r²SCAN's, as it was by 1.5 to 2 eV in our tests of three dioxides.", "With spin–orbit coupling a gap in r²SCAN is usually too narrow, so it needn't be nearer the real one than the gap without."], "caution": "Some of these results are doubtful; see the notes after them.", "structure": {"cell": {"a": 6.514, "c": 9.605}, "sites": [["K", "2b", 0, 0, 0], ["Sr", "2c", "1/3", "2/3", 0.25], ["Pu", "2d", "2/3", "1/3", 0.25], ["F", "12i", 0.0143, 0.3675, 0.6355]], "relaxed_in": "r²SCAN", "starting_structure": "a calculated one from the Alexandria database"}, "values": {"magnetic_order": "ferromagnetic", "kind_of_order_is_decided_in_this_method": false, "net_moment_μB_per_formula_unit": 5.0, "magnetisation_T": 0.33, "site_moments_μB": {"Pu": 4.39}, "with_spin_orbit": {"sizes_of_spin_moments_μB": {"Pu": 4.24}, "net_spin_moment_μB_per_formula_unit": 4.86}, "without_it_on_the_same_k_points": {"sizes_of_spin_moments_μB": {"Pu": 4.39}, "net_spin_moment_μB_per_formula_unit": 5.0}, "list_of_orders_from_another_structure_or_filling": [{"order": "parallel spins", "energy_meV_per_magnetic_atom": 0}, {"order": "spins opposed in half of the Pu–Pu pairs at 6.09 Å and none at 6.11 Å", "energy_meV_per_magnetic_atom": 0.0}, {"order": "spins opposed in 3/4 of the Pu–Pu pairs at 6.09 Å and none at 6.11 Å", "energy_meV_per_magnetic_atom": 0.1}, {"order": "spins opposed in 1/4 of the Pu–Pu pairs at 6.09 Å and all at 6.11 Å", "energy_meV_per_magnetic_atom": 0.1}, {"order": "spins opposed in all of the Pu–Pu pairs at 6.09 Å and all at 6.11 Å", "energy_meV_per_magnetic_atom": 0.1}]}, "ground_state": {"method": "r²SCAN", "program": "dft", "energy_above_hull_meV_per_atom": 154}, "notes_on_the_results": {"notes": ["By their coarse meshes of k-points, the list's energies can be several meV off.", "The runs in the list of orders had another structure, spin state or filling of the orbitals than the ground state, so their energies don't measure the coupling of its spins.", "The lowest orders that were compared lie within 1 meV per magnetic atom of each other, so in this method the crystal would order only below about 10 K, if at all, unless other pairs of spins couple more strongly.", "The magnetic order is undecided, since the lowest states are too close to rank with confidence. One of them has opposed spins and no net moment, and the values are for another.", "This is the lowest state found from 14 collinear starts. The list's distances and energies, per Pu, are from rougher runs with fewer k-points, on one structure close to the final one. With the two compared states relaxed and with the full k-points, the best other state (spins opposed in 1/4 of the pairs at 6.09 Å and half at 6.11 Å) lies 0.1 meV per Pu higher. The list leaves out further states, from +0.1 up.", "Parallel spins gain 310 meV per Pu on leaving the crystal's symmetry, under which the electrons share a degenerate level's orbitals equally. That comes from filling some of those orbitals rather than others, together with the distortion, and mostly from the filling if the atoms hardly move.", "Spin–orbit coupling, which the search of orders leaves out, splits an f shell's levels by itself, so the real crystal may gain nothing by distorting.", "A distortion to a lower symmetry strains the crystal by up to 0.5% and shifts atoms by up to 0.02 Å, which is averaged out in the structure that is given. Before that averaging, Pu has 6 F (4 at 2.29 and 2 at 2.32 Å)."]}}